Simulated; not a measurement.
{"material": "amorphous Al₀.₅Ge₀.₅O₁.₅N₀.₁₇ on GaN", "family": "amorphous insulators on GaN and silicon carbide", "design": {"channel": "GaN", "host": "Al", "guest": "Ge", "share": 0.5, "nitrogen": 0.1}, "what": "one cell of amorphous Al₀.₅Ge₀.₅O₁.₅N₀.₁₇", "formula": "Al23Ge23N7O70", "method": "Quenched from the melt with the learned potential PET-MAD, which also gave the vibrations, and relaxed with its cell in r²SCAN (our DFT code). The gap with vibrations is from one snapshot, so its difference from the gap at rest is noisy. A gap is at Γ. It passes over one filled level for every 20 anions, and up to as many empty ones that are spread over fewer than ten atoms. The optical permittivity is from r²SCAN in VASP.", "check_against_measurements": {"summary": "Barriers for holes were compared with 18 photoemission values from three groups, mostly of simple oxides on GaN. A change of insulator within one group's values was 0.63 eV off, against 1.03 eV for predicting no change, but among the metal oxides alone it was hardly better than predicting no change. Barriers for electrons failed the same check (1.6 eV off, no better than no change), and oxynitrides, the interface's own dipole and the other properties are unchecked.", "properties": {"barrier for holes": {"bar": "missed, with an error in a change of 0.63 eV, where 0.5 was allowed and predicting no change gives 1.03", "least_change_taken_as_resolved": "0.65 eV"}}, "failed": {"barrier for electrons": "an error in a change of 1.63 eV, against a bar of 0.50 and 1.60 for predicting no change"}}, "known_limit": "Against 12 measured cases on GaN and SiC, ten of this method's conduction edges were within about 0.8 eV, as often high as low. MgO's was about 3 eV too low, and that of an oxide of Al and Ti 1.5 eV too high. So a change in the barrier for electrons between insulators was no better than predicting none.", "caveats": ["By our own rule, a cell is partly crystallised if its cations' strongest Bragg peak is over half a perfect crystal's. Glassy ones have 0.15 to 0.4 of it, and some lie between.", "The hybrid's gaps of these glasses can miss those of real films by about 2 eV either way. Silica's is 9.9 eV against a measured 8.9 (Afanas'ev and Stesmans, 2000), and MgO's barriers on GaN are 2.3 eV for holes and 0.1 for electrons, against a measured 1.2 and 2.8 (Supardan and colleagues, 2019)."], "quench_ps": 14.1, "partly_crystallised": false, "density_g_cm3": 3.482, "optical_permittivity_zz": 2.864, "gap_ev": {"r2scan": 3.136, "hse06": 4.268, "dielectric_dependent_pbe0": 6.031, "dielectric_dependent_pbe0_with_vibrations": 5.68}, "cations": {"Al": {"anions_around": 4.261, "median_bond_angstrom": 1.801}, "Ge": {"anions_around": 4.304, "median_bond_angstrom": 1.804}}, "largest_force_left_ev_angstrom": 0.039, "structure_from_learned_potential": {"lattice_angstrom": [[11.918, 0.0, 0.0], [0.0, 11.918, 0.0], [0.0, 0.0, 11.918]], "sites_fractional": [["Al", 0.3881, 0.5825, 0.757], ["Al", 0.8417, 0.5207, 0.0313], ["O", 0.1403, 0.6099, 0.8306], ["Al", 0.7182, 0.9472, 0.1082], ["N", 0.363, 0.8011, 0.5734], ["O", 0.1158, 0.1911, 0.7232], ["O", 0.6604, 0.1671, 0.6282], ["Ge", 0.8665, 0.9014, 0.3194], ["Ge", 0.2403, 0.4851, 0.3003], ["O", 0.9366, 0.3224, 0.8197], ["Ge", 0.3623, 0.0363, 0.2735], ["O", 0.1105, 0.8331, 0.411], ["Al", 0.6066, 0.5064, 0.6834], ["O", 0.0084, 0.4207, 0.3713], ["N", 0.123, 0.9877, 0.6034], ["O", 0.9243, 0.5524, 0.9114], ["Al", 0.9817, 0.8624, 0.0676], ["Ge", 0.7259, 0.6794, 0.8557], ["O", 0.7486, 0.0181, 0.8145], ["Ge", 0.1471, 0.5725, 0.6838], ["O", 0.6958, 0.9156, 0.6221], ["O", 0.0782, 0.6447, 0.5799], ["O", 0.5071, 0.2673, 0.4852], ["O", 0.2443, 0.0568, 0.1957], ["O", 0.9432, 0.9934, 0.4028], ["Ge", 0.9016, 0.3839, 0.4652], ["O", 0.3264, 0.0766, 0.9793], ["O", 0.3199, 0.963, 0.3949], ["Al", 0.2062, 0.4418, 0.0564], ["O", 0.7809, 0.344, 0.4003], ["O", 0.3928, 0.1648, 0.3517], ["Al", 0.6528, 0.0375, 0.6888], ["Al", 0.8315, 0.2752, 0.9288], ["O", 0.3688, 0.8121, 0.1879], ["O", 0.8124, 0.3827, 0.0192], ["Al", 0.0583, 0.5595, 0.4612], ["O", 0.4931, 0.3877, 0.9564], ["O", 0.364, 0.2197, 0.8316], ["Ge", 0.4186, 0.1464, 0.4996], ["Ge", 0.0209, 0.4586, 0.8614], ["O", 0.6463, 0.0469, 0.0335], ["O", 0.7713, 0.9713, 0.2424], ["O", 0.5413, 0.3686, 0.7193], ["Al", 0.4419, 0.5394, 0.9892], ["O", 0.3056, 0.3203, 0.0528], ["Al", 0.4347, 0.3483, 0.8195], ["O", 0.435, 0.9003, 0.9109], ["Ge", 0.0765, 0.7598, 0.2911], ["O", 0.2972, 0.5602, 0.033], ["O", 0.1572, 0.738, 0.1755], ["N", 0.9438, 0.8636, 0.6154], ["O", 0.9779, 0.9807, 0.837], ["O", 0.726, 0.6298, 0.009], ["Ge", 0.8083, 0.6512, 0.4618], ["O", 0.1393, 0.1587, 0.9748], ["Al", 0.8403, 0.9174, 0.8731], ["O", 0.4829, 0.4865, 0.1328], ["O", 0.9048, 0.5373, 0.5061], ["O", 0.9671, 0.8392, 0.2178], ["Al", 0.0043, 0.5017, 0.2398], ["Al", 0.4697, 0.3014, 0.3291], ["Al", 0.6028, 0.2943, 0.6038], ["O", 0.9491, 0.291, 0.5688], ["Ge", 0.4741, 0.7619, 0.8977], ["O", 0.8986, 0.5498, 0.1598], ["Ge", 0.4728, 0.5482, 0.287], ["Al", 0.0137, 0.0858, 0.948], ["O", 0.6272, 0.8309, 0.1401], ["O", 0.4475, 0.5914, 0.4251], ["O", 0.8514, 0.7791, 0.3995], ["O", 0.6202, 0.782, 0.882], ["O", 0.6951, 0.2397, 0.882], ["O", 0.0232, 0.6297, 0.3328], ["O", 0.6594, 0.4303, 0.563], ["N", 0.1613, 0.8316, 0.7752], ["O", 0.5462, 0.0691, 0.8067], ["O", 0.5579, 0.6636, 0.2335], ["O", 0.4908, 0.6013, 0.8646], ["O", 0.4871, 0.0213, 0.5386], ["O", 0.7198, 0.5801, 0.3771], ["O", 0.8401, 0.9023, 0.0239], ["Ge", 0.4538, 0.3436, 0.0926], ["O", 0.3279, 0.604, 0.2468], ["Ge", 0.1465, 0.7423, 0.8996], ["Ge", 0.0305, 0.9237, 0.5006], ["Ge", 0.2946, 0.6985, 0.1225], ["O", 0.2594, 0.7685, 0.9908], ["O", 0.3015, 0.1785, 0.5738], ["Ge", 0.4246, 0.897, 0.4763], ["Ge", 0.5056, 0.8325, 0.24], ["O", 0.7538, 0.6943, 0.5883], ["O", 0.3605, 0.4001, 0.3051], ["O", 0.34, 0.4571, 0.814], ["O", 0.7034, 0.5603, 0.7775], ["O", 0.5001, 0.2503, 0.1884], ["O", 0.4915, 0.9857, 0.2292], ["O", 0.5201, 0.8266, 0.3887], ["O", 0.8895, 0.1478, 0.971], ["O", 0.4935, 0.5927, 0.6473], ["Al", 0.2137, 0.0996, 0.6576], ["Al", 0.6772, 0.4472, 0.4157], ["O", 0.199, 0.5203, 0.4344], ["O", 0.3158, 0.0018, 0.7353], ["Ge", 0.0471, 0.9135, 0.7178], ["N", 0.1423, 0.4607, 0.1916], ["Al", 0.616, 0.6883, 0.0966], ["O", 0.1147, 0.3988, 0.9547], ["Al", 0.2049, 0.043, 0.0588], ["Al", 0.2714, 0.2167, 0.9446], ["Ge", 0.2988, 0.8483, 0.7056], ["Al", 0.3952, 0.6448, 0.5463], ["N", 0.075, 0.4437, 0.7165], ["O", 0.0692, 0.9801, 0.0474], ["O", 0.2877, 0.5897, 0.642], ["O", 0.3666, 0.7379, 0.7877], ["O", 0.4764, 0.6899, 0.0374], ["Al", 0.4071, 0.0336, 0.8585], ["N", 0.8262, 0.7825, 0.8013], ["Ge", 0.8013, 0.8185, 0.6538], ["O", 0.563, 0.4245, 0.3282], ["Ge", 0.6606, 0.1033, 0.903], ["Ge", 0.0254, 0.3021, 0.6957], ["O", 0.0219, 0.7647, 0.9703]]}, "structure_after_r2scan": {"lattice_angstrom": [[11.92, 0.316, 0.145], [0.316, 11.761, -0.017], [0.145, -0.017, 11.946]], "sites_fractional": [["Al", 0.3824, 0.5596, 0.7515], ["Al", 0.8392, 0.5246, 0.0395], ["O", 0.1336, 0.6168, 0.8266], ["Al", 0.7146, 0.9458, 0.1135], ["N", 0.3733, 0.8036, 0.5863], ["O", 0.1112, 0.1977, 0.7272], ["O", 0.6691, 0.1652, 0.6284], ["Ge", 0.8543, 0.9057, 0.3284], ["Ge", 0.2399, 0.4876, 0.2965], ["O", 0.9311, 0.3355, 0.8229], ["Ge", 0.3565, 0.0412, 0.2785], ["O", 0.1078, 0.8397, 0.4115], ["Al", 0.6055, 0.4998, 0.6994], ["O", 0.01, 0.4191, 0.3668], ["N", 0.1149, 0.0009, 0.5985], ["O", 0.9082, 0.5637, 0.9112], ["Al", 0.986, 0.8606, 0.076], ["Ge", 0.7469, 0.6645, 0.8513], ["O", 0.7585, 0.0167, 0.8211], ["Ge", 0.1444, 0.5764, 0.6804], ["O", 0.7033, 0.917, 0.6249], ["O", 0.0736, 0.6482, 0.5767], ["O", 0.5077, 0.2658, 0.4844], ["O", 0.244, 0.0623, 0.1942], ["O", 0.9281, 0.9987, 0.4086], ["Ge", 0.9024, 0.3861, 0.4609], ["O", 0.3357, 0.0541, 0.9779], ["O", 0.316, 0.9675, 0.4007], ["Al", 0.2069, 0.4468, 0.0501], ["O", 0.784, 0.35, 0.3966], ["O", 0.3894, 0.1711, 0.3518], ["Al", 0.6649, 0.0392, 0.6964], ["Al", 0.8316, 0.281, 0.9335], ["O", 0.3698, 0.8137, 0.1777], ["O", 0.8092, 0.3875, 0.0272], ["Al", 0.0559, 0.5601, 0.4606], ["O", 0.4922, 0.374, 0.9581], ["O", 0.3723, 0.2059, 0.8412], ["Ge", 0.4129, 0.152, 0.4991], ["Ge", 0.0147, 0.4703, 0.8603], ["O", 0.643, 0.0481, 0.0368], ["O", 0.7531, 0.9696, 0.251], ["O", 0.5405, 0.3596, 0.7227], ["Al", 0.4479, 0.5324, 0.9851], ["O", 0.3063, 0.316, 0.0546], ["Al", 0.4364, 0.3359, 0.8242], ["O", 0.4273, 0.8847, 0.8321], ["Ge", 0.0726, 0.7649, 0.2955], ["O", 0.2999, 0.563, 0.0276], ["O", 0.1515, 0.7507, 0.174], ["N", 0.9493, 0.8688, 0.6232], ["O", 0.9843, 0.9809, 0.8432], ["O", 0.7241, 0.6308, 0.0073], ["Ge", 0.8003, 0.6553, 0.4687], ["O", 0.1473, 0.1496, 0.9769], ["Al", 0.8531, 0.9124, 0.881], ["O", 0.4836, 0.484, 0.1291], ["O", 0.9035, 0.5392, 0.5034], ["O", 0.9594, 0.8439, 0.225], ["Al", 0.006, 0.5046, 0.2397], ["Al", 0.4767, 0.301, 0.3301], ["Al", 0.6035, 0.2916, 0.6011], ["O", 0.9486, 0.2975, 0.5698], ["Ge", 0.482, 0.7365, 0.868], ["O", 0.899, 0.5566, 0.1628], ["Ge", 0.4687, 0.5479, 0.2846], ["Al", 0.0201, 0.0843, 0.9535], ["O", 0.6231, 0.83, 0.1348], ["O", 0.4388, 0.5972, 0.4209], ["O", 0.8469, 0.7817, 0.408], ["O", 0.6221, 0.7631, 0.8493], ["O", 0.6979, 0.2431, 0.8878], ["O", 0.0249, 0.6327, 0.3326], ["O", 0.6573, 0.4269, 0.5673], ["N", 0.173, 0.8428, 0.7783], ["O", 0.5554, 0.0685, 0.8118], ["O", 0.55, 0.6623, 0.2243], ["O", 0.5018, 0.5664, 0.8498], ["O", 0.4837, 0.024, 0.5364], ["O", 0.7067, 0.5898, 0.3904], ["O", 0.8432, 0.9039, 0.0319], ["Ge", 0.4539, 0.339, 0.0966], ["O", 0.3223, 0.6087, 0.2437], ["Ge", 0.151, 0.7491, 0.8968], ["Ge", 0.0235, 0.9324, 0.5036], ["Ge", 0.2902, 0.7036, 0.12], ["O", 0.257, 0.7811, 0.9921], ["O", 0.2926, 0.1932, 0.5703], ["Ge", 0.423, 0.8982, 0.4816], ["Ge", 0.5015, 0.8309, 0.2397], ["O", 0.7597, 0.696, 0.6016], ["O", 0.3673, 0.4048, 0.2991], ["O", 0.3312, 0.4407, 0.8146], ["O", 0.7191, 0.5455, 0.7735], ["O", 0.5088, 0.246, 0.1901], ["O", 0.4859, 0.9851, 0.2297], ["O", 0.5167, 0.8238, 0.3872], ["O", 0.896, 0.1541, 0.9765], ["O", 0.4918, 0.5823, 0.645], ["Al", 0.2078, 0.1075, 0.6505], ["Al", 0.673, 0.452, 0.421], ["O", 0.1963, 0.5133, 0.4325], ["O", 0.3094, 0.0187, 0.727], ["Ge", 0.0555, 0.9211, 0.717], ["N", 0.1462, 0.4659, 0.1881], ["Al", 0.6099, 0.6889, 0.0887], ["O", 0.1039, 0.4143, 0.9599], ["Al", 0.2118, 0.0253, 0.0595], ["Al", 0.2794, 0.2024, 0.9568], ["Ge", 0.3195, 0.8543, 0.7255], ["Al", 0.3964, 0.6457, 0.5495], ["N", 0.0693, 0.4514, 0.7162], ["O", 0.0727, 0.9758, 0.0535], ["O", 0.2861, 0.5801, 0.6363], ["O", 0.3551, 0.706, 0.7966], ["O", 0.481, 0.6864, 0.0143], ["Al", 0.4081, 0.0434, 0.8407], ["N", 0.8361, 0.7786, 0.8073], ["Ge", 0.8108, 0.8194, 0.662], ["O", 0.566, 0.4251, 0.329], ["Ge", 0.6658, 0.106, 0.9084], ["Ge", 0.0191, 0.3108, 0.6973], ["O", 0.0243, 0.7657, 0.971]]}, "run_times": ["r²SCAN and HSE06 on the channel's crystal in our DFT code (4 atoms): 11 s on 16 vCPUs (Intel Xeon).", "melt, quench and vibrations of the glass with PET-MAD, 6 runs (123 atoms): 3,358 to 3,711 s each on 4 vCPUs (AMD EPYC).", "r²SCAN relaxation of the glass in our DFT code, 6 runs (123 atoms): 245 to 527 s each on 16 vCPUs (AMD EPYC, Intel Xeon).", "levels of the glass in our DFT code, once with HSE06 and twice with dielectric-dependent PBE0, 6 runs (123 atoms): 474 to 824 s each on 16 vCPUs (AMD EPYC, Intel Xeon).", "melt and quench of the insulator on the channel with PET-MAD, 10 runs (304 atoms): 665 to 2,648 s each on 16 vCPUs (AMD EPYC, Intel Xeon).", "r²SCAN relaxation of the stack in our DFT code, 10 runs (394 atoms): 432 to 2,229 s each on 16 vCPUs (AMD EPYC, Intel Xeon)."]}